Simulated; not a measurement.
{"formula": "Ba3CeTh2N6", "space_group": "C2/m", "property": "band gap", "method": {"name": "HSE06, without phonons or spin–orbit coupling, but for the values that name the coupling", "program": "dft", "known_error": "In our three tests on gaps that end in an empty f level, HSE06 without spin–orbit coupling lay 0 to 1.1 eV above the measured optical gap."}, "notes": ["The change that spin–orbit coupling makes to the gap is from HSE06 made self-consistent with it.", "Coordinates of k are in the reciprocal axes of the conventional cell.", "The remaining notes are on the crystal's structure and ground state.", "The ground state's two gaps alone don't show whether spin–orbit coupling has inverted the bands."], "values": {"band_gap_eV": 1.04, "gap_type": "direct", "valence_top_at": "zone-boundary point k = (0, 1, 0)", "conduction_bottom_at": "zone-boundary point k = (0, 1, 0)", "least_direct_gap_eV": 1.04, "band_gap_with_spin_orbit_eV": 0.81, "least_direct_gap_with_spin_orbit_eV": 0.81}, "structure": {"cell": {"a": 6.49, "b": 11.243, "c": 6.774, "beta": 108.59}, "sites": [["Ba", "2a", 0, 0, 0], ["Ba", "4g", 0, 0.3355, 0], ["Ce", "2d", 0, 0.5, 0.5], ["Th", "4h", 0, 0.1669, 0.5], ["N", "4i", 0.2349, 0, 0.6939], ["N", "8j", 0.2293, 0.3351, 0.6942]], "relaxed_in": "r²SCAN", "starting_structure": "a calculated one from the Alexandria database"}, "ground_state": {"method": "r²SCAN", "program": "dft", "energy_above_hull_meV_per_atom": 33, "band_gap_eV": 0.37, "band_gap_with_spin_orbit_eV": 0.2, "magnetic_order": "none"}, "run_times": {"this_property": ["HSE06 single point with band energies, 3 runs (12 atoms): from 58 s (3×3×3 k-mesh, bands at 4 k-points) to 2.5 min (80 k-points, bands at 3 k-points) on 16 vCPUs, summing to 4.5 min.", "HSE06+SOC single point with band energies, 2 runs (12 atoms, 45 k-points): 8.1 min (bands at 1 k-point) and 20 min (bands at 5 k-points) on 16 vCPUs (Intel Xeon).", "Together these used 8.6 vCPU-hours."]}}